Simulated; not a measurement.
{"formula": "Bi12SiO20", "space_group": "I23", "property": "surface energy and band edges", "of": {"face": "(3 1 0)", "termination": "Bi (out of Bi2O3), with half a plane of O at 0.32 Å, 3 O at 1.23 Å, half a plane of O at 1.37 Å, O at 1.64 Å, BiO3 (out of Bi2O3) at 1.81 Å and Bi2O at 2.03 Å beneath it as cut"}, "method": {"name": "r²SCAN on a slab, with HSE06 for the band edges that are marked so", "program": "dft", "known_error": "In our tests on ten faces, ionisation energies were on average 0.4 eV off in HSE06 and 0.8 in r²SCAN, and up to 1.1 and 1.7 too low (MgO), and seven faces' affinities 0.3 and 0.4 eV off on average, and up to 0.9 and 1.2; the surface energy is untested."}, "notes": ["The cut isn't flat, but goes round some atoms.", "The cut breaks 12.3 Bi–O (2.08 to 2.66 Å) bonds per nm², for the two new faces together.", "The slab is bare and stoichiometric. A learned potential (PET-OMat) chose its cut and starting positions, from which r²SCAN relaxed it, with its middle held. A reconstruction may have been missed.", "The remaining notes are on the crystal's structure and ground state.", "With spin–orbit coupling a gap in r²SCAN is usually too narrow, so it needn't be nearer the real one than the gap without."], "caution": "The crystal's structure or ground state is in some doubt; see the notes after the results.", "values": {"surface_energy_J_per_m2": 0.57, "ionisation_energy_eV": 5.29, "electron_affinity_eV": 2.37, "ionisation_energy_hse06_eV": 5.75, "electron_affinity_hse06_eV": 2.14, "gap_at_face_eV": 2.91, "tensile_surface_stress_averaged_over_directions_N_per_m": 0.2, "outer_atoms_move_out_from_slab_middle_A": {"Bi": -0.07}}, "structure": {"cell": {"a": 10.147}, "sites": [["Bi", "24f", 0.0162, 0.1759, 0.3178], ["Si", "2a", 0, 0, 0], ["O", "8c", 0.1972, 0.1972, 0.1972], ["O", "8c", 0.4061, 0.4061, 0.4061], ["O", "24f", 0.0136, 0.3667, 0.7503]], "relaxed_in": "r²SCAN", "starting_structure": "a measured one from the Crystallography Open Database", "slab": {"atoms": 198, "thickness_A": 19.3, "surface_cell": {"a": 10.15, "b": 16.83, "gamma": 107.5}}}, "ground_state": {"method": "r²SCAN", "program": "dft", "energy_above_hull_meV_per_atom": 0, "magnetic_order": "none"}, "notes_on_the_results": {"notes": ["The values leave out spin–orbit coupling, which takes the crystal's gap from 2.91 to 2.56 eV, and can move both band edges.", "The remaining notes are on the crystal's structure and ground state.", "The ground state's band edges weren't searched for again with spin–orbit coupling, so its gap with that may be too wide.", "Without spin–orbit coupling, a wide gap in r²SCAN of an oxide of Bi is typically within about 10% of the measured edge of absorption."]}, "run_times": {"this_property": ["The learned potential PET-OMat, first guess at the structure, which DFT may not use (33 atoms): 13 s on 4 vCPUs (AMD EPYC).", "The learned potential PET-OMat, screening and relaxations of candidate slabs, 6 runs: from 13 s (at most 128 atoms) to 10 min (at most 200 atoms, 5 faces) on 16 vCPUs, summing to 29 min.", "r²SCAN relaxation in a fixed cell, 6 runs (cell with vacuum): from 31 s (66 atoms, 4 k-points, 6 steps) to 2.9 min (198 atoms, 2 k-points, 6 steps) on 16 vCPUs (AMD EPYC), summing to 11 min.", "r²SCAN single point, 15 runs: from 19 s (66 atoms, 4 k-points, cell with vacuum) to 16 min (165 atoms, 28 k-points, cell with vacuum) on 16 vCPUs (AMD EPYC), summing to 50 min.", "r²SCAN single point, 4 runs (33 atoms): from 45 s (32 k-points) to 86 s (36 k-points) on 4 vCPUs (AMD EPYC), summing to 4.4 min.", "r²SCAN single point with band energies, 3 runs (cell with vacuum): from 1.9 min (99 atoms, 9 k-points, bands at 13 k-points) to 9.3 min (198 atoms, 4 k-points, bands at 10 k-points) on 16 vCPUs (AMD EPYC), summing to 14 min.", "r²SCAN single point with band energies (33 atoms, 3×3×3 k-mesh, bands at 1 k-point): 13 s on 4 vCPUs (AMD EPYC).", "HSE06 single point with band energies (33 atoms, 3×3×3 k-mesh, bands at 2 k-points): 98 s on 16 vCPUs (AMD EPYC).", "HSE06 single point (66 atoms, 4 k-points, cell with vacuum): 28 min on 16 vCPUs (AMD EPYC).", "HSE06 single point, 2 runs (cell with vacuum): 69 min (132 atoms, 2 k-points) and 76 min (99 atoms, 4 k-points) on 32 vCPUs.", "Together these used 113 vCPU-hours.", "These runs were for 5 cuts of its faces together."]}}